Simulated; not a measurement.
{"formula": "Ba3Ga2Bi4", "space_group": "C2/c", "property": "refractive index and optical absorption", "method": {"name": "r²SCAN+rVV10 by independent particles, moved to HSE06's gap, without excitons, local fields, phonons or spin–orbit coupling", "program": "dft", "known_error": "In our test on PbTe, whose gap spin–orbit coupling nearly closes, this method falsely made it a solar cell of 28% efficiency."}, "notes": ["If p, d or f levels of Bi form a band edge, spin–orbit coupling mixes them, which can brighten a weak or forbidden transition, though not one that parity forbids, and can shrink the spread between polarisations.", "Coordinates of k are in the reciprocal axes of the conventional cell.", "The remaining notes are on the crystal's structure and ground state.", "Without spin–orbit coupling, the gap in r²SCAN+rVV10 of a compound of Pb, Bi or Po can be far wider than the real one, as it is in PbTe and Bi₂Te₃.", "With spin–orbit coupling a gap in r²SCAN+rVV10 is usually too narrow, so it needn't be nearer the real one than the gap without."], "caution": "Some of these results are doubtful; see the notes after them.", "values": {"refractive_index_at_long_wavelengths": 3.89, "electronic_permittivity": 15.1, "refractive_index_at_589_nm": 4.02, "refractive_index_at_589_nm_by_polarisation": {"at 35° from c": 3.59, "at 34° from a": 3.96, "along b": 4.46}, "birefringence_at_long_wavelengths": 0.231, "birefringence_at_589_nm": 0.868, "abbe_number": null, "onset_of_direct_absorption_at_1_per_μm_eV": 0.68, "onset_above_band_gap_eV": 0.29, "onset_of_direct_absorption_at_10_per_μm_eV": 1.32, "direct_absorption_at_589_nm_per_μm": 40, "efficiency_of_an_ideal_solar_cell_0.5_μm_thick_by_direct_absorption_percent": 8.3}, "structure": {"cell": {"a": 15.194, "b": 11.827, "c": 7.552, "beta": 89.24}, "sites": [["Ba", "4e", 0, 0.1032, 0.25], ["Ba", "8f", 0.125, 0.3783, 0.5265], ["Ga", "8f", 0.2043, 0.1162, 0.9277], ["Bi", "8f", 0.119, 0.3222, 0.0196], ["Bi", "8f", 0.1545, 0.0881, 0.5809]], "relaxed_in": "r²SCAN+rVV10", "starting_structure": "a guess, made by putting other elements into a known structure and scaling its cell"}, "ground_state": {"method": "r²SCAN+rVV10", "program": "dft", "energy_above_hull_meV_per_atom": 78, "magnetic_order": "none"}, "notes_on_the_results": {"notes": ["Spin–orbit coupling takes much of HSE06's gap, so this spectrum, which lacks it, may be far from the real one.", "Every transition is moved up by 0.10 eV, which makes the least direct gap 0.42 eV, as in HSE06. The band gap in HSE06 is 0.39 eV, and without phonons nothing is absorbed between the two.", "The transition across r²SCAN+rVV10's least direct gap, at a point near k = (0.09, 0, 0.02), is weak: its Kane energy 2|p|²/m is 0.60 eV, as a mean over polarisations. The first transition at that point whose mean Kane energy is 1 eV or more lies 0.11 eV higher.", "Some polarisation reaches 1 per μm at 0.43 eV, and at 0.89 eV all of them do, a spread of 0.45 eV. The first polarisation lies at 17° from c and the last along b, 90° apart.", "Up to 7 eV, the mean ε₂, smoothed by 0.1 eV, has a peak of 16 at 2.3 eV.", "Light of 589 nm lies above the direct gap, so the index there is the real part of a complex one, which we haven't tested and which can change fast with the wavelength. The mean index doesn't rise from 656 nm to 486, where it is 4.19 and 3.46, so it has no Abbe number.", "Sunlight (AM1.5G) offers 67.0 mA/cm² above the band gap of 0.39 eV, of which a film 500 nm thick on a mirror, with no reflection at its front, absorbs 60.9. With only the radiative loss of a perfect absorber with that gap, a film's efficiency would be 8.3%.", "Spin–orbit coupling, which is left out, leaves little or no band gap, and may move the onsets too. A solar cell's efficiency could be far from this one.", "The onsets share the error of HSE06's gap. In our tests on 27 semiconductors to which it gave under 1 eV, HSE06 missed the measured gap by 0.2 eV on average.", "The remaining notes are on the crystal's structure and ground state.", "Started from a learned potential's guess instead, DFT relaxes the crystal into another form, with space group C2/c and 37.71 Å³ per atom, which is 3 meV per atom lower.", "Spin–orbit coupling takes the ground state's density of states at the Fermi level from 0.00 to 0.04 per eV per atom."]}, "run_times": {"this_property": ["HSE06 single point with band energies, 2 runs (18 atoms, 16 k-points): 51 s (bands at 5 k-points) and 53 s (bands at 4 k-points) on 32 vCPUs (Intel Xeon).", "r²SCAN+rVV10 single point with independent-particle optics (18 atoms, 54 k-points, 260 bands, k·p interpolation between the k-points): 1.7 min on 16 vCPUs (Intel Xeon).", "r²SCAN+rVV10 single point with independent-particle optics (18 atoms, 54 k-points, 1 k-point for the optics, 55 empty bands): 36 s on 16 vCPUs (Intel Xeon).", "Together these used 92 vCPU-minutes."]}}